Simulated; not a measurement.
{"formula": "WSF4", "space_group": "Pca2_1", "property": "relaxed structure and formation energy", "method": {"name": "r²SCAN+U+rVV10 (U = 3 eV on W)", "program": "dft", "known_error": "On oxides and halides with a U in our tests, it missed measured formation enthalpies by 0.03 eV per atom and volumes by 2% on average; but in 131 F-rich crystals, r²SCAN+rVV10, mostly without a U, made every volume smaller than the measured one, by 6% on average. Its competing phases and elements may have used any of our builds. Put on one zero, their energies agreed within 0.13 meV per atom in nine of ten, but about one magnetic run in fifty ended in another state."}, "notes": ["The values with spin–orbit coupling rest on a further run, with no atom moved. All the others leave it out.", "The hull is built from a list of measured and predicted phases of these elements, in the same method. Most of those were relaxed by a learned potential and then loosely by DFT, which in a few left the potential's cell as it was.", "The energies of the metals with a U, and of O₂, F₂ and Cl₂, each have a shift that is fitted to measured formation enthalpies.", "In our tests on fluorides of Cr and Co, the method favoured the metal's higher valence by about 0.2 eV per metal atom, which bears on the energy above the hull.", "A label such as W1 counts that element's sites, in the structure's order.", "The formation energy is relative to W's fitted energy, orthorhombic S₈ and F₂'s fitted energy.", "Our list of phases has no other structure of this formula, so none was compared.", "The formation energy isn't corrected for spin–orbit coupling.", "In our tests on five chlorides and bromides, the gap in r²SCAN with a U was up to 1.5 eV too narrow. We have tested no fluoride, whose gap may be several eV too narrow.", "With spin–orbit coupling a gap in r²SCAN+U+rVV10 is usually too narrow, so it needn't be nearer the real one than the gap without."], "caution": "Some of these results are doubtful; see the notes after them.", "values": {"formation_energy_eV_per_atom": -2.234, "energy_above_hull_meV_per_atom": 45, "band_gap_eV": 3.38, "gap_is_direct": true, "least_direct_gap_eV": 3.38, "density_g_per_cm3": 4.68, "volume_Å3_per_atom": 17.28, "magnetic_order": "none", "band_gap_with_spin_orbit_eV": 3.24, "least_direct_gap_with_spin_orbit_eV": 3.24, "dimensions_of_bonding": 1, "is_polar": true, "nearest_neighbours_Å": {"W–F": 1.84, "W–S": 2.09}, "neighbours": {"W1 and W2": "5 F (4 at 1.84 to 1.94 and 1 at 2.35 to 2.38 Å) and 1 S at 2.09 Å [WF₅S octahedron, uneven bonds, angles 76 to 104°]", "S1 and S2": "1 W at 2.09 Å", "F1, F2, F3, F4, F6 and F7": "1 W at 1.84 to 1.86 Å", "F5 and F8": "2 W (1 at 1.93 to 1.94 and 1 at 2.35 to 2.38 Å) (144 to 156° apart)"}, "lowest_mixture_of_other_formulas": [{"formula": "WF6", "space_group": "Pnma", "share_of_atoms": 0.778, "formation_energy_eV_per_atom": -2.804, "structure_is_from": "the Materials Project"}, {"formula": "WS2", "space_group": "P6_3/mmc", "share_of_atoms": 0.167, "formation_energy_eV_per_atom": -0.586, "structure_is_from": "the Materials Project"}, {"formula": "S", "share_of_atoms": 0.056}], "energy_above_that_mixture_meV_per_atom": 45}, "measured": ["Measured at an unlisted temperature: a = 16.934 Å, b = 5.514 Å and c = 9.460 Å (Journal of the Chemical Society. Chemical Communications, page 1079, 1983; COD 7117904). The relaxed volume is 6.1% smaller. In the measured cell, the relaxed fractional coordinates put every atom within 0.30 Å of its measured place.", "Measured: volume 18.40 Å³/atom (diffraction)."], "structure": {"cell": {"a": 16.802, "b": 5.161, "c": 9.564}, "sites": [["W", "4a", 0.1241, 0.1512, 0], ["W", "4a", 0.1547, 0.4625, 0.3911], ["S", "4a", 0.0184, 0.026, 0.0934], ["S", "4a", 0.1397, 0.562, 0.6015], ["F", "4a", 0.0629, 0.5899, 0.3104], ["F", "4a", 0.0985, 0.4805, 0.9366], ["F", "4a", 0.1115, 0.1318, 0.3836], ["F", "4a", 0.115, 0.0263, 0.8203], ["F", "4a", 0.1731, 0.3351, 0.1541], ["F", "4a", 0.2128, 0.7325, 0.3174], ["F", "4a", 0.1948, 0.8905, 0.0449], ["F", "4a", 0.2442, 0.2868, 0.898]], "relaxed_in": "r²SCAN+U+rVV10 (U = 3 eV on W)", "before_relaxation": {"source": "a measured one from the Crystallography Open Database", "space_group": "Pca2_1", "cell": {"a": 16.934, "b": 5.514, "c": 9.46}, "sites": [["W", "4a", 0.1298, 0.1552, 0], ["W", "4a", 0.1526, 0.4602, 0.3945], ["S", "4a", 0.03, 0.006, 0.092], ["S", "4a", 0.1393, 0.589, 0.598], ["F", "4a", 0.06, 0.55, 0.308], ["F", "4a", 0.095, 0.469, 0.95], ["F", "4a", 0.112, 0.15, 0.415], ["F", "4a", 0.121, 0.077, 0.82], ["F", "4a", 0.175, 0.308, 0.163], ["F", "4a", 0.204, 0.72, 0.307], ["F", "4a", 0.2066, 0.92, 0.034], ["F", "4a", 0.244, 0.318, 0.912]]}}, "notes_on_the_results": {"notes": ["DFT reaches this structure both by itself and after a learned potential has taken the relaxation's first steps. No distortion of lower symmetry was looked for, except any that an order of spins or orbitals brings, so the crystal may be unstable against one.", "Its volume ends 6% smaller and its cell's b ends 6% shorter than in the measured structure from which it began. The calculation leaves out thermal and zero-point expansion.", "Through its 1 S and 5 F, each W shares corners with 2 W (W–F–W 144 to 156°).", "The strongest bonds, judged by their lengths, form chains, and the shortest contact between those is F–F at 2.75 Å.", "The relaxed crystal is itself among the listed phases, one from the Materials Project, and the Materials Project or the COD lists a sample in its space group.", "No moments survive from a start with parallel spins.", "Occupations of the d shells' natural orbitals, out of 1 for each spin, with U = 3 eV on W: W1, 0.43, 0.42, 0.41, 0.31, 0.24 in both spins; W2, 0.43, 0.42, 0.41, 0.31, 0.24 in both spins.", "The band gap is direct, at the zone-boundary point k = (0, 0.5, 0). Here k is in the reciprocal axes of the conventional cell.", "Its band edges weren't searched for again with spin–orbit coupling, so its gap with that may be too wide."]}, "run_times": {"relaxation_and_ground_state": ["The learned potential PET-MAD, first guess at the structure, which DFT may not use (48 atoms): 24 s on 4 vCPUs (AMD EPYC).", "r²SCAN+U+rVV10 single point, 2 runs (48 atoms, 12 k-points, spin-polarised): 26 to 28 s each on 16 vCPUs (AMD EPYC).", "r²SCAN+U+rVV10 single point (48 atoms, 8 k-points): 29 s on 4 vCPUs (AMD EPYC).", "r²SCAN+U+rVV10 relaxation, 4 runs (48 atoms): from 9 s (8 k-points, 2 steps) to 53 s (12 k-points, 10 steps) on 16 vCPUs (AMD EPYC), summing to 2.2 min.", "r²SCAN+U+rVV10 single point with band energies, 2 runs (48 atoms, 60 k-points): 36 s (bands at 4 k-points) and 75 s (bands at 38 k-points) on 16 vCPUs (AMD EPYC).", "r²SCAN+U+rVV10+SOC single point with band energies (48 atoms, 8 k-points, bands at 13 k-points): 74 s on 16 vCPUs (AMD EPYC).", "Together these used 1.7 vCPU-hours."]}}